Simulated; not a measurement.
{"formula": "V3W2O12", "space_group": "Pbcn", "property": "orbital make-up of the electronic states", "method": {"name": "r²SCAN+U (U = 1 eV on V and 3 eV on W), with Löwdin's projections of the states", "program": "our DFT code", "known_error": "In our tests on eleven compounds of Cr to Ni, VASP's U, which acts on other orbitals than our DFT code's, gave the d states 1 to 9 points more of the valence edge, in one made the lowest empty state another band's, and moved the d states' centre up by up to 0.4 eV and the anion's p down by up to 0.6 in the five where those were compared, while another choice of orbitals often changes a share by 10 to 60% of itself."}, "notes": ["Our DFT code projects the states on free atoms' orbitals, made orthogonal by Löwdin's method, and our own script averages over energy, so counts and shares are approximate.", "A shell's centre is the mean energy of the middle 80% of its filled states, over all its element's atoms, and its marks are the means around their 10% and 90% points. Its count includes its share of the bonds, so a formally empty shell has one too.", "What a shell has below the lowest energy that is counted, as in the 2s bands of N, O and F, is left out, so its count can be short.", "Energies are from the Fermi level, and states are counted down to −12 eV. A shell may have gaps between its marks, so its centre is a mean and needn't be a level. Weight in a distant band can pull a mark far out, and the centre too.", "The U lowers the filled states of the shell that it acts on and raises the empty ones, so these figures depend on its size.", "Densities of states are of both spins, and are converged to about 5%, except beside narrow peaks and in dips. Those at the Fermi level are averaged over about 0.1 eV, so beside a steep edge they take in its tail.", "The rest of the states lies in shells that aren't named, such as most elements' outer s, or in no orbital, as between the atoms. Most metals' empty p shells aren't projected on, so their neighbours' counts and shares take in part of that weight.", "These states are calculated without spin–orbit coupling, which would split W 5d.", "The remaining notes are on the crystal's structure and ground state.", "The magnetic orders were compared without spin–orbit coupling, which is strong on W, and can change which is lowest.", "r²SCAN+U can choose the wrong magnetic order, or give one to a crystal that really has none.", "A U can give moments to a compound with one d electron that really has none, as it does the metal SrVO₃, and VO₂, whose ions really pair."], "caution": "The crystal's structure or ground state is in some doubt; see the notes after the results.", "values": {"filled_shells": {"V 3d": {"electrons_per_atom": 3.0, "centre_eV": -5.15, "lower_mark_eV": -7.6, "upper_mark_eV": -0.8}, "W 5d": {"electrons_per_atom": 3.1, "centre_eV": -6.16, "lower_mark_eV": -7.9, "upper_mark_eV": -1.1}, "O 2p": {"electrons_per_atom": 4.8, "centre_eV": -5.06, "lower_mark_eV": -7.5, "upper_mark_eV": -3.2}}, "states_at_the_fermi_level_per_eV_per_atom": 0.15, "mean_states_per_eV_per_atom_in_ranges_from_the_fermi_level": {"−1.5 to 0 eV": 0.12, "−0.3 to 0 eV": 0.17, "0 to 0.3 eV": 0.18, "0 to 1.5 eV": 0.39}, "shares_at_the_fermi_level_percent": {"V 3d": 44, "W 5d": 29, "O 2p": 24, "the rest": 3}, "states_at_the_fermi_level_per_eV_per_atom_of_its_element": {"V 3d": 0.37, "W 5d": 0.36, "O 2p": 0.05}}, "structure": {"cell": {"a": 12.837, "b": 9.159, "c": 9.223}, "sites": [["V", "4c", 0, 0.0274, 0.25], ["V", "8d", 0.1426, 0.3898, 0.6121], ["W", "8d", 0.1187, 0.2508, 0.9689], ["O", "8d", 0.0242, 0.3167, 0.561], ["O", "8d", 0.0692, 0.1373, 0.1325], ["O", "8d", 0.0846, 0.0816, 0.846], ["O", "8d", 0.1401, 0.421, 0.0828], ["O", "8d", 0.1615, 0.3499, 0.7955], ["O", "8d", 0.2449, 0.3161, 0.5077]], "relaxed_in": "r²SCAN+U (U = 1 eV on V and 3 eV on W)", "starting_structure": "a calculated one from the Alexandria database"}, "ground_state": {"method": "r²SCAN+U", "program": "our DFT code", "energy_above_hull_meV_per_atom": 85, "magnetic_order": "ferromagnetic"}, "notes_on_the_results": {"notes": ["Within 1.5 eV of the Fermi level the density of states, per eV and atom and averaged over about 0.1 eV, is highest (0.61) at +0.95 eV. Unaveraged, it is under 0.002, as in a gap or a very light band, from about −2.63 to −1.08 eV.", "The remaining notes are on the crystal's structure and ground state.", "The crystal's relaxation began in space group P2_1/c with 68 atoms in the primitive cell, and ended within 0.03 Å of the higher symmetry of space group Pbcn.", "The electrons with a U may settle in several states, and this is the lowest that a search found in this cell.", "The crystal comes out as a metal with its U, which suits insulators: a U favours moments, and an order of charges or orbitals that would open a gap can be missed."]}, "run_times": {"this_property": ["Our DFT code, r²SCAN+U single point with density of states (68 atoms, 48 k-points, 245-point k-mesh for the density of states, spin-polarised): 20 min on 16 vCPUs (AMD EPYC)."]}}